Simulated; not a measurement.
{"formula": "La8IrAg2", "space_group": "C2/m", "property": "Bader charges", "method": {"name": "r²SCAN, with Bader's analysis of the density", "program": "our DFT code", "known_error": "In our tests on over 100 crystals, our DFT code's and VASP's mean charges of an element differed by 0.01 e in the median, and by about 0.3 e at most, in perchlorates, where our DFT code's match a calculation with all the electrons."}, "notes": ["Sites are numbered by element in the order of the structure's list, and are given only where an element's atoms differ by 0.05 e or more.", "A Bader charge is not an oxidation state: in a salt it's usually smaller, and in an alloy it also counts how the atoms share the space.", "Our own script averages the atoms' charges, and gives any maximum of the density on a bond between two like atoms of a non-metal or metalloid to those atoms.", "Electrons between the atoms, as in an electride, count as an atom's unless the density has a maximum there.", "The values leave out spin–orbit coupling."], "values": {"mean_charges_e": {"La": 0.75, "Ir": -2.48, "Ag": -1.75}, "charges_of_unlike_sites_e": {"La1": 0.62, "La2": 0.95, "La3": 0.59, "La4": 0.83}, "mean_basin_volumes_Å3": {"La": 29.4, "Ir": 36.2, "Ag": 34.7}}, "structure": {"cell": {"a": 19.031, "b": 5.449, "c": 7.017, "beta": 110.53}, "sites": [["La", "4i", 0.0885, 0, 0.443], ["La", "4i", 0.1634, 0, 0.0092], ["La", "4i", 0.2944, 0, 0.6689], ["La", "4i", 0.4794, 0, 0.1952], ["Ir", "2a", 0, 0, 0], ["Ag", "4i", 0.332, 0, 0.2711]], "relaxed_in": "r²SCAN", "starting_structure": "a calculated one from the Alexandria database"}, "ground_state": {"method": "r²SCAN", "program": "our DFT code", "energy_above_hull_meV_per_atom": 49, "magnetic_order": "none"}, "run_times": {"this_property": ["Our DFT code, r²SCAN single point with Bader charges (11 atoms, 288 k-points): 29 s on 16 vCPUs (Intel Xeon)."]}}